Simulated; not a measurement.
{"formula": "Rb2RuI2Cl4", "space_group": "C2/m", "property": "magnetic ground state among collinear orders", "method": {"name": "r²SCAN+rVV10", "program": "dft", "known_error": "On insulators without a U in our tests, it told rightly whether a magnet has a net moment or is an antiferromagnet in 124 of 135, missed measured ordered moments by 0.4 μB on average, and gave an order to 9 of 22 that really have none. Its competing phases and elements may have used any of our builds. Put on one zero, their energies agreed within 0.13 meV per atom in nine of ten, but about one magnetic run in fifty ended in another state."}, "notes": ["The moments are spins alone, and a site's is that within a sphere whose radius is about 0.4 of its atom's shortest bond. That holds only a third to three quarters of a 4d or 5d ion's spin.", "The values with spin–orbit coupling rest on a further run, with no atom moved and the spins started along c. All the others leave it out.", "The ground state's two gaps alone don't show whether spin–orbit coupling has inverted the bands.", "Without a U, the gap in r²SCAN+rVV10 of a compound with moments on an open d shell can be several times too narrow.", "The magnetic orders were compared without spin–orbit coupling, which is strong on Ru, and can change which is lowest."], "caution": "Some of these results are doubtful; see the notes after them.", "values": {"magnetic_order": "antiferromagnetic", "kind_of_order_is_decided_in_this_method": false, "net_moment_μB_per_formula_unit": 0.0, "site_moments_μB": {"Ru": [1.36, -1.36], "Cl": [0.05, -0.05]}, "with_spin_orbit": {"sizes_of_spin_moments_μB": {"Ru": 1.33}}, "without_it_on_the_same_k_points": {"sizes_of_spin_moments_μB": {"Ru": 1.36}}, "list_of_orders": [{"order": "the ground state's order (spins opposed in half of the Ru–Ru pairs at 7.22 Å and half at 7.49 Å)", "energy_meV_per_magnetic_atom": -17.3}, {"order": "parallel spins", "energy_meV_per_magnetic_atom": 0}, {"order": "spins opposed in half of the Ru–Ru pairs at 7.22 Å and all at 7.49 Å", "energy_meV_per_magnetic_atom": 23}, {"order": "spins opposed in all of the Ru–Ru pairs at 7.22 Å and none at 7.49 Å", "energy_meV_per_magnetic_atom": 81}]}, "structure": {"cell": {"a": 12.399, "b": 7.442, "c": 7.506, "beta": 126.48}, "sites": [["Rb", "4i", 0.2519, 0, 0.7718], ["Ru", "2a", 0, 0, 0], ["I", "4i", 0.2698, 0, 0.3007], ["Cl", "8j", 0.0157, 0.223, 0.7965]], "relaxed_in": "r²SCAN+rVV10", "starting_structure": "a calculated one from the Alexandria database"}, "ground_state": {"method": "r²SCAN+rVV10", "program": "dft", "energy_above_hull_meV_per_atom": 25}, "notes_on_the_results": {"notes": ["By their coarse meshes of k-points, the list's energies can be several meV off.", "The crystal's relaxation began in space group I4/mmm with 9 atoms in the primitive cell, and didn't keep that symmetry.", "The magnetic order is undecided, since the lowest states are too close to rank with confidence. One of them has a net moment of 2.0 μB per formula unit, and the values are for another. Spins are opposed in all of the Ru–Ru pairs at 7.23 Å and in none at 7.30 Å. With its spins parallel, the net moment is 2.00 μB per formula unit, which counts the spin outside the spheres too.", "This is the lowest state found from seven collinear starts. The list's distances and energies, per Ru, are from rougher runs with fewer k-points, on the structure to which parallel spins first relaxed. With the two compared states relaxed and with the full k-points, this state lies 0.5 meV per Ru below parallel spins. The list leaves out the state without moments, which lies at +522.", "The starting structure's symmetry leaves electrons in a partly filled degenerate level, which this order's lower symmetry splits. Parallel spins weren't found with the same distortion, so the small difference between the two may hold more than a coupling of the spins."]}}